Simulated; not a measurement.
{"series": "surface segregation, as the cover changes (dopant: As; crystal: Si; face: (001)-2×1)", "what_changes": "the cover", "about": "These values are gathered from the members' own records, and the series may have further members that aren't given here. A pair of members is compared in the methods that have both. The methods disagree on it if two put it in opposite orders, each by more than any stated margin, and it's otherwise too close to tell if one is within that margin. Signs are counted likewise. A percentage is null where the mean size is within the margin. Agreement between methods doesn't show that they're right.", "quantities": [{"quantity": "the segregation energy from a deep layer to the lowest site in the outermost layer of the atoms that it replaces, with any cover left in place, in eV", "methods_and_checks": ["Plane-wave PAW DFT on slabs in the DFT code, with no zero-point terms. The structures were relaxed with r²SCAN+rVV10, and any other method is a single point on those. This sort of step missed our check against measurements. Against 6 measured segregation enthalpies on Si(001) and Ge(001), r²SCAN+rVV10 was off by 0.29 eV on average (53% of their mean size), and too low in 4. On the same structures the error was 0.30 eV (53%) in HSE06-D3(BJ), 0.26 eV (47%) in rev-vdW-DF2, 0.28 eV (51%) in RPBE. Of 9 differences over 0.3 eV between those cases, r²SCAN+rVV10 had the right sign in 8, and was off by 0.39 eV (72%) on average. The references are all one laboratory's, from growth that may not have reached equilibrium, and no compound was checked. RPBE has no dispersion term, so can put a state that dispersion binds, as it does a large adsorbed molecule, far too high. The methods' agreement is therefore also counted without it. "], "members": [{"member": "Br", "note": "On a finer k-mesh, r²SCAN+rVV10 gives 0.61 eV. The program warned of one of its states in HSE06-D3(BJ).", "r²SCAN+rVV10": 0.53, "HSE06-D3(BJ)": 0.52, "rev-vdW-DF2": 0.45, "RPBE": 0.38}, {"member": "Cl", "note": "The program warned of one of its states in HSE06-D3(BJ).", "r²SCAN+rVV10": 0.81, "HSE06-D3(BJ)": 0.8, "rev-vdW-DF2": 0.71, "RPBE": 0.66}, {"member": "H", "note": "The program warned of one of its states in HSE06-D3(BJ).", "r²SCAN+rVV10": 0.38, "HSE06-D3(BJ)": 0.34, "rev-vdW-DF2": 0.38, "RPBE": 0.41}, {"member": "none", "note": "Its own record lists a doubt. Its deep reference's carrier lies at the surface, so the value depends on that depth. The program warned of one of its states in HSE06-D3(BJ).", "r²SCAN+rVV10": -1.34, "HSE06-D3(BJ)": -1.31, "rev-vdW-DF2": -1.17, "RPBE": -1.22}], "agreement": {"margin": 0.03, "all methods but RPBE": {"on_each_member's_sign": {"agree": 4, "disagree": 0}, "on_each_pair's_order": {"agree": 6, "disagree": 0}}, "all methods": {"on_each_member's_sign": {"agree": 4, "disagree": 0}, "on_each_pair's_order": {"agree": 5, "disagree": 0, "too_close_to_tell": 1}}, "HSE06-D3(BJ) against r²SCAN+rVV10": {"on_each_member's_sign": {"agree": 4, "disagree": 0}, "on_each_pair's_order": {"agree": 6, "disagree": 0}, "mean_difference": -0.0075, "mean_absolute_difference_as_percent_of_the_mean_size": 2.9, "mean_absolute_difference_in_changes_between_members_as_percent_of_their_mean_size": 3.2}, "rev-vdW-DF2 against r²SCAN+rVV10": {"on_each_member's_sign": {"agree": 4, "disagree": 0}, "on_each_pair's_order": {"agree": 6, "disagree": 0}, "mean_difference": -0.0025, "mean_absolute_difference_as_percent_of_the_mean_size": 11.4, "mean_absolute_difference_in_changes_between_members_as_percent_of_their_mean_size": 13.5}, "RPBE against r²SCAN+rVV10": {"on_each_member's_sign": {"agree": 4, "disagree": 0}, "on_each_pair's_order": {"agree": 5, "disagree": 0, "too_close_to_tell": 1}, "mean_difference": -0.0375, "mean_absolute_difference_as_percent_of_the_mean_size": 14.7, "mean_absolute_difference_in_changes_between_members_as_percent_of_their_mean_size": 15.0}}}, {"quantity": "the segregation energy from a deep layer to the lowest site in the second outermost layer of the atoms that it replaces, with any cover left in place, in eV", "methods_and_checks": ["Plane-wave PAW DFT on slabs in the DFT code, with no zero-point terms. The structures were relaxed with r²SCAN+rVV10, and any other method is a single point on those. This sort of step missed our check against measurements. Against 6 measured segregation enthalpies on Si(001) and Ge(001), r²SCAN+rVV10 was off by 0.29 eV on average (53% of their mean size), and too low in 4. On the same structures the error was 0.30 eV (53%) in HSE06-D3(BJ), 0.26 eV (47%) in rev-vdW-DF2, 0.28 eV (51%) in RPBE. Of 9 differences over 0.3 eV between those cases, r²SCAN+rVV10 had the right sign in 8, and was off by 0.39 eV (72%) on average. The references are all one laboratory's, from growth that may not have reached equilibrium, and no compound was checked. RPBE has no dispersion term, so can put a state that dispersion binds, as it does a large adsorbed molecule, far too high. The methods' agreement is therefore also counted without it. "], "members": [{"member": "Br", "note": "On a finer k-mesh, r²SCAN+rVV10 gives -0.1 eV. The program warned of one of its states in HSE06-D3(BJ).", "r²SCAN+rVV10": -0.06, "HSE06-D3(BJ)": -0.07, "rev-vdW-DF2": -0.05, "RPBE": -0.02}, {"member": "Cl", "note": "The program warned of one of its states in HSE06-D3(BJ).", "r²SCAN+rVV10": -0.08, "HSE06-D3(BJ)": -0.1, "rev-vdW-DF2": -0.06, "RPBE": -0.03}, {"member": "H", "note": "The program warned of one of its states in HSE06-D3(BJ).", "r²SCAN+rVV10": 0.0, "HSE06-D3(BJ)": 0.0, "rev-vdW-DF2": 0.01, "RPBE": 0.01}, {"member": "none", "note": "Its own record lists a doubt. Its deep reference's carrier lies at the surface, so the value depends on that depth. The program warned of one of its states in HSE06-D3(BJ).", "r²SCAN+rVV10": -0.33, "HSE06-D3(BJ)": -0.36, "rev-vdW-DF2": -0.33, "RPBE": -0.33}], "agreement": {"margin": 0.03, "all methods but RPBE": {"on_each_member's_sign": {"agree": 3, "disagree": 0, "too_close_to_tell": 1}, "on_each_pair's_order": {"agree": 5, "disagree": 0, "too_close_to_tell": 1}}, "all methods": {"on_each_member's_sign": {"agree": 1, "disagree": 0, "too_close_to_tell": 3}, "on_each_pair's_order": {"agree": 4, "disagree": 0, "too_close_to_tell": 2}}, "HSE06-D3(BJ) against r²SCAN+rVV10": {"on_each_member's_sign": {"agree": 3, "disagree": 0, "too_close_to_tell": 1}, "on_each_pair's_order": {"agree": 5, "disagree": 0, "too_close_to_tell": 1}, "mean_difference": -0.015, "mean_absolute_difference_as_percent_of_the_mean_size": 12.8, "mean_absolute_difference_in_changes_between_members_as_percent_of_their_mean_size": 9.9}, "rev-vdW-DF2 against r²SCAN+rVV10": {"on_each_member's_sign": {"agree": 3, "disagree": 0, "too_close_to_tell": 1}, "on_each_pair's_order": {"agree": 5, "disagree": 0, "too_close_to_tell": 1}, "mean_difference": 0.01, "mean_absolute_difference_as_percent_of_the_mean_size": 8.5, "mean_absolute_difference_in_changes_between_members_as_percent_of_their_mean_size": 5.9}, "RPBE against r²SCAN+rVV10": {"on_each_member's_sign": {"agree": 1, "disagree": 0, "too_close_to_tell": 3}, "on_each_pair's_order": {"agree": 4, "disagree": 0, "too_close_to_tell": 2}, "mean_difference": 0.025, "mean_absolute_difference_as_percent_of_the_mean_size": 21.3, "mean_absolute_difference_in_changes_between_members_as_percent_of_their_mean_size": 17.8}}}, {"quantity": "the segregation energy from a deep layer to a bare top site, whose covering atom goes to the gas as half a molecule, in eV", "methods_and_checks": ["Plane-wave PAW DFT on slabs in the DFT code, with no zero-point terms. The structures were relaxed with r²SCAN+rVV10, and any other method is a single point on those. This sort of step missed our check against measurements. Against 6 measured segregation enthalpies on Si(001) and Ge(001), r²SCAN+rVV10 was off by 0.29 eV on average (53% of their mean size), and too low in 4. On the same structures the error was 0.30 eV (53%) in HSE06-D3(BJ), 0.26 eV (47%) in rev-vdW-DF2, 0.28 eV (51%) in RPBE. Of 9 differences over 0.3 eV between those cases, r²SCAN+rVV10 had the right sign in 8, and was off by 0.39 eV (72%) on average. The references are all one laboratory's, from growth that may not have reached equilibrium, and no compound was checked. RPBE has no dispersion term, so can put a state that dispersion binds, as it does a large adsorbed molecule, far too high. The methods' agreement is therefore also counted without it. "], "members": [{"member": "Br", "note": "On a finer k-mesh, r²SCAN+rVV10 gives 0.5 eV. The program warned of one of its states in HSE06-D3(BJ).", "r²SCAN+rVV10": 0.42, "HSE06-D3(BJ)": 0.42, "rev-vdW-DF2": 0.31, "RPBE": -0.14}, {"member": "Cl", "note": "The program warned of one of its states in HSE06-D3(BJ).", "r²SCAN+rVV10": 0.85, "HSE06-D3(BJ)": 0.78, "rev-vdW-DF2": 0.74, "RPBE": 0.41}, {"member": "H", "note": "The program warned of one of its states in HSE06-D3(BJ).", "r²SCAN+rVV10": -0.9, "HSE06-D3(BJ)": -0.95, "rev-vdW-DF2": -0.9, "RPBE": -1.0}], "agreement": {"margin": 0.03, "all methods but RPBE": {"on_each_member's_sign": {"agree": 3, "disagree": 0}, "on_each_pair's_order": {"agree": 3, "disagree": 0}}, "all methods": {"on_each_member's_sign": {"agree": 2, "disagree": 1}, "on_each_pair's_order": {"agree": 3, "disagree": 0}}, "HSE06-D3(BJ) against r²SCAN+rVV10": {"on_each_member's_sign": {"agree": 3, "disagree": 0}, "on_each_pair's_order": {"agree": 3, "disagree": 0}, "mean_difference": -0.04, "mean_absolute_difference_as_percent_of_the_mean_size": 5.5, "mean_absolute_difference_in_changes_between_members_as_percent_of_their_mean_size": 4.0}, "rev-vdW-DF2 against r²SCAN+rVV10": {"on_each_member's_sign": {"agree": 3, "disagree": 0}, "on_each_pair's_order": {"agree": 3, "disagree": 0}, "mean_difference": -0.0733, "mean_absolute_difference_as_percent_of_the_mean_size": 10.1, "mean_absolute_difference_in_changes_between_members_as_percent_of_their_mean_size": 6.3}, "RPBE against r²SCAN+rVV10": {"on_each_member's_sign": {"agree": 2, "disagree": 1}, "on_each_pair's_order": {"agree": 3, "disagree": 0}, "mean_difference": -0.367, "mean_absolute_difference_as_percent_of_the_mean_size": 50.7, "mean_absolute_difference_in_changes_between_members_as_percent_of_their_mean_size": 26.3}}}]}